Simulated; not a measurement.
{"formula": "MgFeVMo3O14", "space_group": "P2_1", "property": "band gap and magnetic moments under pressure", "method": {"name": "r²SCAN+U (U = 2.5 eV on Fe, 1 eV on V and 2.7 eV on Mo), from cells of slightly less and more volume with the shape and atoms relaxed, at 0 K", "program": "dft", "known_error": "In our tests of r²SCAN on nine mostly stiff crystals without moments, the gap's dE/d ln V was on average 1.0 eV from the measured one and its dE/dP 7 meV per GPa, though a soft crystal's error per GPa can be many times that, and those tests say nothing of a magnet's slopes."}, "notes": ["The remaining notes are on the crystal's structure and ground state.", "In our tests on oxides, the gap in r²SCAN with a U missed measured ones by 0.5 eV on average, and was about as often too wide as too narrow.", "r²SCAN+U can choose the wrong magnetic order, or give one to a crystal that really has none."], "caution": "Some of these results are doubtful; see the notes after them.", "values": {"gap_slope_with_pressure_meV_per_GPa": 7.3, "gap_slope_with_log_volume_eV": -0.39, "least_direct_gap_slope_with_log_volume_eV": -0.16, "log_moment_slope_with_log_volume": 0.03, "hydrostatic_bulk_modulus_GPa": 52.8}, "structure": {"cell": {"a": 8.323, "b": 8.997, "c": 8.534, "beta": 112.7}, "sites": [["Mg", "2a", 0.25, 0.0021, 0.4305], ["Fe", "2a", 0.2361, 0.0052, 0.0573], ["V", "2a", 0.1171, 0.6456, 0.9025], ["Mo", "2a", 0.0461, 0.627, 0.365], ["Mo", "2a", 0.3853, 0.3629, 0.6004], ["Mo", "2a", 0.4478, 0.3864, 0.1384], ["O", "2a", 0.0565, 0.0961, 0.8541], ["O", "2a", 0.1023, 0.086, 0.5463], ["O", "2a", 0.0964, 0.0754, 0.1888], ["O", "2a", 0.1163, 0.8088, 0.4001], ["O", "2a", 0.1268, 0.8112, 0.0018], ["O", "2a", 0.1899, 0.667, 0.7548], ["O", "2a", 0.2355, 0.4971, 0.4439], ["O", "2a", 0.262, 0.5124, 0.0582], ["O", "2a", 0.3048, 0.3281, 0.7513], ["O", "2a", 0.3757, 0.2015, 0.1019], ["O", "2a", 0.3879, 0.1974, 0.4989], ["O", "2a", 0.3972, 0.9339, 0.2929], ["O", "2a", 0.4021, 0.9356, 0.951], ["O", "2a", 0.4537, 0.916, 0.6428]], "relaxed_in": "r²SCAN+U (U = 2.5 eV on Fe, 1 eV on V and 2.7 eV on Mo)", "starting_structure": "a calculated one from the Materials Project"}, "ground_state": {"method": "r²SCAN+U", "program": "dft", "energy_above_hull_meV_per_atom": 16, "band_gap_eV": 2.71, "magnetic_order": "antiferromagnetic"}, "notes_on_the_results": {"notes": ["With 2% less and more volume (steps of 0.02 in ln V), and the shape and atoms relaxed, in the same magnetic order, the pressure changes by +1.02 and −1.09 GPa, which is a bulk modulus of 52.8 GPa. Each 1% of volume changes a by 0.23%, b by 0.13% and c by 0.74%, and the angles too.", "The r²SCAN+U gap changes by +6 meV when squeezed and by −10 meV when stretched, so dE/d ln V is −0.39 eV and dE/dP is 7.3 meV per GPa.", "The least direct gap changes by +1 meV when squeezed and by −6 meV when stretched, so its dE/d ln V is −0.16 eV and its dE/dP is 3.0 meV per GPa. The two sides differ, so that slope is rough.", "The integral of the spin density's size, which is 0.25 μB per atom, changes by −0.07% when squeezed and by +0.06% when stretched, so d ln m/d ln V is 0.03.", "A slope of under 1 eV in the volume is within the method's error, so even its sign is unsure."]}, "run_times": {"this_property": ["r²SCAN+U relaxation in a fixed cell, 9 runs (40 atoms, 72 k-points, spin-polarised): from 3.1 min (4 steps) to 12 min (6 steps) on 16 vCPUs, summing to 59 min.", "r²SCAN+U single point with band energies, 3 runs (40 atoms, 72 k-points, spin-polarised): from 2.5 min (bands at 69 k-points) to 5.1 min (bands at 42 k-points) on 16 vCPUs, summing to 12 min.", "Together these used 19 vCPU-hours."]}}